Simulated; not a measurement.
{"material": "V₂C on N-terminated diamond(001)", "family": "contacts to diamond", "design": {"semiconductor": "diamond", "face": "(001)", "contact": "V2C", "termination": "N"}, "name": "V₂C on N-terminated diamond(001)", "semiconductor": "diamond", "semiconductor_face": "(001)", "contact": "V2C", "contact_structure": "relaxed from COD 1533881", "contact_space_group": "Pbcn", "spin": "none, so any magnetic order is left out", "terminating_element": "N", "segregated_element": null, "method": "Periodic cells of alternating semiconductor and contact, each with two interfaces and its own orientation of the contact, which takes the strain. The learned potential PET-MAD chose each cell's endings and arrangement. Our DFT code then relaxed all but the semiconductor's middle in r²SCAN (PAW, 480 eV). A barrier joins r²SCAN's Fermi level to the bulk's HSE06 band edges through the electrostatic potential in that middle, with spin–orbit coupling in the valence edge. It and the interface energy are means of the cell's two interfaces. The interface energy is against the bulk semiconductor and the strained contact, whose strain energy is the learned potential's, at the chemical potentials given, which are in the middle of any range that is left free, and against the pure element for any added atoms. That with no reservoir has each cell at the potentials that favour it least, of those that the two crystals allow. A relaxation has settled once its forces are under 0.12 eV/Å and the next step promises under 0.03 eV, or once they are under 0.35 eV/Å and two steps have gained under 0.03 eV.", "check_against_measurements": {"summary": "This method failed its comparison with measurements on such contacts. Against published hole barriers of 38 contacts on bare or terminated diamond, it was 0.62 eV off (root mean square), and 0.31 eV too high on average. The difference between two contacts or terminations was 0.66 eV off, which ties with the 0.67 eV of predicting none. Compounds and interface energies are unchecked. That comparison came before terminated faces were made to keep their order, and a rerun of most of those cases was no better. The calculated gap is 5.30 eV, against a measured 5.47 (as quoted by Baumann and Nemanich, Journal of Applied Physics 83, 2072, 1998). So these values are this method's, and aren't known to be a real contact's.", "properties": {}}, "notes": ["with one cell, the barrier is that of the arrangement found, and another search could give a different one", "every interface is clean and at 0 K; the search lets the outer 3 to 4 Å of each crystal mix, which for a reactive metal can take up most or all of the contact, as that may be only 11 Å thick", "the search is short and can miss the lowest arrangement, and the barriers have no image lowering or band bending", "the k-mesh is shifted to leave out the zone's centre, so states at a band's very edge aren't sampled; a negative barrier means that the Fermi level lies in the band, and its size is rough", "VASP supplied the band edges' small steps from the k-mesh to the true extrema, and the spin–orbit shift", "each face has one terminating atom for each of its outer atoms, and the search favoured arrangements that keep that layer on it under the contact"], "electron_barrier_eV": 3.41, "hole_barrier_eV": 1.88, "hse06_band_gap_eV": 5.3, "interface_energy_J_per_m2": 3.17, "interface_energy_with_no_reservoir_J_per_m2": 3.17, "values_are": "means over the cells", "cells_without_a_result": 0, "barrier_standard_error_eV": 0.17, "barrier_standard_error_is": "from the 0.17 eV by which such a contact's cells usually scatter", "chemical_potentials_against_the_elements_eV": {"C": 0.0, "V": -0.9}, "cells": [{"contact_face": "(110)", "contact_strains_percent": [3.5, 0.7], "area_angstrom2": 38.0, "formula": "C120N12V28", "electron_barrier_eV": 3.41, "hole_barrier_eV": 1.88, "interface_energy_J_per_m2": 3.17, "k_mesh": [6, 4, 1], "largest_force_eV_per_angstrom": 0.332, "relaxation_settled": true, "thickest_mixed_layer_angstrom": 0.0, "contact_atoms": 40, "contact_atoms_over_3.6_angstrom_from_the_semiconductors": 26, "structure_from_the_learned_potential": {"lattice_angstrom": [[5.035, 0.0, 0.0], [0.0, 7.553, 0.0], [1.249, -2.547, 29.825]], "species": ["V", "V", "C", "C", "C", "C", "V", "V", "V", "V", "V", "V", "N", "N", "N", "N", "N", "N", "C", "C", "C", "C", "C", "C", "C", "C", "C", "C", "C", "C", "C", "C", "C", "C", "C", "C", "C", "C", "C", "C", "C", "C", "C", "C", "C", "C", "C", "C", "C", "C", "C", "C", "C", "C", "C", "C", "C", "C", "C", "C", "C", "C", "C", "C", "C", "C", "C", "C", "C", "C", "C", "C", "C", "C", "C", "C", "C", "C", "C", "C", "C", "C", "C", "C", "C", "C", "C", "C", "C", "C", "C", "C", "C", "C", "C", "C", "C", "C", "C", "C", "C", "C", "C", "C", "C", "C", "C", "C", "C", "C", "C", "C", "C", "C", "C", "C", "C", "C", "C", "C", "C", "C", "C", "C", "C", "C", "N", "N", "N", "N", "N", "N", "V", "V", "V", "V", "V", "V", "C", "C", "C", "C", "V", "V", "V", "V", "V", "V", "V", "V", "C", "C", "C", "C", "V", "V", "V", "V", "V", "V"], "cartesian_positions_angstrom": [[4.522, 1.017, -12.426], [2.823, 4.755, -12.363], [3.703, 6.627, -12.349], [3.652, 2.913, -12.159], [1.142, 1.749, -11.505], [1.167, 5.322, -11.465], [2.044, 7.326, -11.436], [0.006, 3.61, -10.746], [4.657, 6.256, -10.609], [2.666, 2.25, -10.373], [0.052, 0.985, -10.111], [2.106, 5.26, -9.734], [1.207, 6.991, -9.466], [3.793, 3.744, -8.929], [3.711, 6.216, -8.837], [3.761, 1.297, -8.809], [1.197, 3.768, -8.792], [1.34, 1.485, -8.778], [1.274, 0.161, -8.153], [3.744, 7.532, -8.026], [3.789, 4.994, -8.002], [3.788, 2.543, -7.985], [1.274, 2.594, -7.957], [1.276, 4.9, -7.945], [5.036, 0.013, -7.181], [2.505, 7.54, -7.171], [0.019, 5.032, -7.127], [2.528, 4.983, -7.086], [2.533, 2.557, -7.076], [5.044, 2.547, -7.083], [0.016, 6.306, -6.266], [2.507, 6.281, -6.258], [-0.004, 1.261, -6.244], [2.513, 1.259, -6.246], [0.003, 3.788, -6.203], [2.542, 3.774, -6.174], [1.263, 6.292, -5.358], [3.778, 6.302, -5.366], [3.773, 1.252, -5.355], [1.255, 1.254, -5.352], [1.262, 3.777, -5.318], [3.794, 3.781, -5.315], [1.256, 7.548, -4.457], [3.776, 7.554, -4.459], [3.778, 5.043, -4.446], [1.257, 5.04, -4.447], [1.255, 2.515, -4.444], [3.781, 2.514, -4.446], [2.518, 0.0, -3.561], [2.518, 2.518, -3.561], [2.518, 5.036, -3.561], [0.0, 0.0, -3.561], [0.0, 2.518, -3.561], [0.0, 5.036, -3.561], [2.518, 1.259, -2.67], [2.518, 3.777, -2.67], [2.518, 6.294, -2.67], [0.0, 1.259, -2.67], [0.0, 3.777, -2.67], [5.036, 6.294, -2.67], [3.777, 6.294, -1.78], [3.777, 1.259, -1.78], [3.777, 3.777, -1.78], [1.259, 6.294, -1.78], [1.259, 1.259, -1.78], [1.259, 3.777, -1.78], [3.777, 7.553, -0.89], [3.777, 2.518, -0.89], [3.777, 5.036, -0.89], [1.259, 7.553, -0.89], [1.259, 2.518, -0.89], [1.259, 5.036, -0.89], [0.0, 5.036, 0.0], [0.0, 0.0, 0.0], [0.0, 2.518, 0.0], [2.518, 5.036, 0.0], [2.518, 0.0, 0.0], [2.518, 2.518, 0.0], [0.0, 6.294, 0.89], [0.0, 1.259, 0.89], [0.0, 3.777, 0.89], [2.518, 6.294, 0.89], [2.518, 1.259, 0.89], [2.518, 3.777, 0.89], [1.259, 3.777, 1.78], [1.259, 6.294, 1.78], [1.259, 1.259, 1.78], [3.777, 3.777, 1.78], [3.777, 6.294, 1.78], [3.777, 1.259, 1.78], [1.259, 5.036, 2.67], [1.259, 7.553, 2.67], [1.259, 2.518, 2.67], [3.777, 5.036, 2.67], [3.777, 7.553, 2.67], [3.777, 2.518, 2.67], [2.518, 2.518, 3.561], [2.518, 5.036, 3.561], [2.518, 0.0, 3.561], [5.036, 2.518, 3.561], [5.036, 5.036, 3.561], [5.036, 0.0, 3.561], [2.523, 3.775, 4.427], [5.029, 3.775, 4.427], [5.029, 6.293, 4.458], [5.031, 1.258, 4.464], [2.511, 6.301, 4.462], [2.509, 1.26, 4.468], [1.271, 3.777, 5.29], [3.769, 3.768, 5.312], [1.248, 6.303, 5.349], [1.244, 1.269, 5.364], [3.77, 6.288, 5.351], [3.778, 1.25, 5.368], [1.274, 5.002, 6.174], [3.769, 5.008, 6.194], [1.264, 2.567, 6.202], [3.772, 2.52, 6.23], [1.239, 7.564, 6.27], [3.765, 7.543, 6.284], [0.0, 2.657, 7.05], [5.046, 4.976, 7.061], [2.518, 5.014, 7.101], [2.521, 2.555, 7.117], [2.467, 0.019, 7.124], [0.016, 7.396, 7.26], [0.068, 6.075, 7.891], [4.97, 3.797, 7.898], [2.494, 6.261, 7.923], [2.444, 1.332, 7.95], [2.524, 3.808, 8.043], [4.977, 0.567, 8.575], [0.839, 2.296, 8.84], [3.818, 6.57, 9.224], [1.398, 5.31, 9.482], [3.394, 1.29, 9.719], [3.782, 3.938, 9.859], [0.785, 0.223, 10.546], [4.937, 2.23, 10.573], [4.91, 5.803, 10.618], [2.388, 4.637, 11.273], [2.439, 0.924, 11.464], [1.56, 2.796, 11.463], [3.256, 6.536, 11.543], [0.824, 5.44, 12.249], [4.088, 1.708, 12.293], [1.535, 0.449, 13.211], [3.304, 4.186, 13.1], [4.08, 6.886, 14.038], [0.774, 3.114, 13.972], [4.933, 4.981, 13.986], [4.944, 1.212, 14.067], [2.414, 7.58, 14.951], [2.426, 3.795, 14.873], [1.564, 5.677, 14.897], [3.292, 1.895, 14.967], [0.784, 0.819, 15.839], [4.056, 4.558, 15.727], [1.564, 3.299, 16.643], [3.339, 7.116, 16.688]]}, "structure_relaxed_in_r2scan": {"lattice_angstrom": [[5.035, 0.0, 0.0], [0.0, 7.553, 0.0], [1.262, -2.539, 29.801]], "species": ["V", "V", "C", "C", "C", "C", "V", "V", "V", "V", "V", "V", "N", "N", "N", "N", "N", "N", "C", "C", "C", "C", "C", "C", "C", "C", "C", "C", "C", "C", "C", "C", "C", "C", "C", "C", "C", "C", "C", "C", "C", "C", "C", "C", "C", "C", "C", "C", "C", "C", "C", "C", "C", "C", "C", "C", "C", "C", "C", "C", "C", "C", "C", "C", "C", "C", "C", "C", "C", "C", "C", "C", "C", "C", "C", "C", "C", "C", "C", "C", "C", "C", "C", "C", "C", "C", "C", "C", "C", "C", "C", "C", "C", "C", "C", "C", "C", "C", "C", "C", "C", "C", "C", "C", "C", "C", "C", "C", "C", "C", "C", "C", "C", "C", "C", "C", "C", "C", "C", "C", "C", "C", "C", "C", "C", "C", "N", "N", "N", "N", "N", "N", "V", "V", "V", "V", "V", "V", "C", "C", "C", "C", "V", "V", "V", "V", "V", "V", "V", "V", "C", "C", "C", "C", "V", "V", "V", "V", "V", "V"], "cartesian_positions_angstrom": [[4.489, 0.992, -12.428], [2.792, 4.769, -12.361], [3.662, 6.626, -12.344], [3.64, 2.922, -12.149], [1.095, 1.809, -11.534], [1.124, 5.366, -11.479], [1.972, 7.334, -11.473], [0.04, 3.648, -10.775], [4.63, 6.284, -10.607], [2.669, 2.203, -10.418], [0.08, 1.002, -10.107], [2.09, 5.264, -9.736], [1.195, 6.973, -9.466], [3.762, 3.759, -8.933], [3.668, 6.236, -8.833], [3.748, 1.298, -8.826], [1.198, 3.754, -8.798], [1.32, 1.469, -8.761], [1.271, 0.157, -8.148], [3.726, 7.535, -8.023], [3.783, 5.0, -8.0], [3.774, 2.549, -8.001], [1.267, 2.591, -7.952], [1.263, 4.896, -7.953], [5.027, 0.006, -7.187], [2.492, 7.546, -7.162], [0.009, 5.038, -7.131], [2.518, 4.984, -7.086], [2.529, 2.55, -7.08], [5.023, 2.552, -7.091], [0.007, 6.304, -6.263], [2.502, 6.286, -6.249], [-0.005, 1.262, -6.252], [2.506, 1.258, -6.242], [-0.004, 3.787, -6.203], [2.539, 3.77, -6.176], [1.255, 6.297, -5.35], [3.774, 6.308, -5.358], [3.773, 1.253, -5.357], [1.25, 1.258, -5.35], [1.259, 3.777, -5.32], [3.787, 3.776, -5.308], [1.257, 7.556, -4.457], [3.777, 7.56, -4.457], [3.779, 5.042, -4.449], [1.256, 5.037, -4.448], [1.256, 2.515, -4.445], [3.78, 2.51, -4.444], [2.518, 0.0, -3.561], [2.518, 2.518, -3.561], [2.518, 5.036, -3.561], [0.0, 0.0, -3.561], [0.0, 2.518, -3.561], [0.0, 5.036, -3.561], [2.518, 1.259, -2.67], [2.518, 3.777, -2.67], [2.518, 6.294, -2.67], [0.0, 1.259, -2.67], [0.0, 3.777, -2.67], [5.036, 6.294, -2.67], [3.777, 6.294, -1.78], [3.777, 1.259, -1.78], [3.777, 3.777, -1.78], [1.259, 6.294, -1.78], [1.259, 1.259, -1.78], [1.259, 3.777, -1.78], [3.777, 7.553, -0.89], [3.777, 2.518, -0.89], [3.777, 5.036, -0.89], [1.259, 7.553, -0.89], [1.259, 2.518, -0.89], [1.259, 5.036, -0.89], [0.0, 5.036, 0.0], [0.0, 0.0, 0.0], [0.0, 2.518, 0.0], [2.518, 5.036, 0.0], [2.518, 0.0, 0.0], [2.518, 2.518, 0.0], [0.0, 6.294, 0.89], [0.0, 1.259, 0.89], [0.0, 3.777, 0.89], [2.518, 6.294, 0.89], [2.518, 1.259, 0.89], [2.518, 3.777, 0.89], [1.259, 3.777, 1.78], [1.259, 6.294, 1.78], [1.259, 1.259, 1.78], [3.777, 3.777, 1.78], [3.777, 6.294, 1.78], [3.777, 1.259, 1.78], [1.259, 5.036, 2.67], [1.259, 7.553, 2.67], [1.259, 2.518, 2.67], [3.777, 5.036, 2.67], [3.777, 7.553, 2.67], [3.777, 2.518, 2.67], [2.518, 2.518, 3.561], [2.518, 5.036, 3.561], [2.518, 0.0, 3.561], [5.036, 2.518, 3.561], [5.036, 5.036, 3.561], [5.036, 0.0, 3.561], [2.525, 3.778, 4.425], [5.033, 3.773, 4.434], [5.031, 6.296, 4.458], [5.032, 1.259, 4.466], [2.512, 6.3, 4.46], [2.519, 1.254, 4.473], [1.278, 3.781, 5.292], [3.769, 3.77, 5.317], [1.25, 6.297, 5.354], [1.247, 1.267, 5.366], [3.769, 6.286, 5.357], [3.785, 1.25, 5.382], [1.276, 5.003, 6.192], [3.764, 5.004, 6.207], [1.265, 2.57, 6.202], [3.789, 2.52, 6.24], [1.239, 7.56, 6.274], [3.769, 7.539, 6.293], [0.007, 2.659, 7.062], [5.048, 4.963, 7.062], [2.516, 5.008, 7.117], [2.532, 2.552, 7.108], [2.472, 0.021, 7.131], [0.014, 7.397, 7.255], [0.062, 6.084, 7.87], [4.979, 3.8, 7.906], [2.495, 6.261, 7.938], [2.414, 1.319, 7.944], [2.508, 3.792, 8.041], [4.975, 0.582, 8.574], [0.834, 2.291, 8.844], [3.861, 6.553, 9.218], [1.414, 5.354, 9.528], [3.375, 1.269, 9.717], [3.819, 3.904, 9.886], [0.718, 0.22, 10.582], [4.905, 2.188, 10.588], [4.875, 5.746, 10.644], [2.385, 4.632, 11.258], [2.407, 0.927, 11.454], [1.538, 2.784, 11.47], [3.234, 6.561, 11.539], [0.824, 5.433, 12.251], [4.036, 1.739, 12.308], [1.519, 0.437, 13.205], [3.309, 4.178, 13.07], [4.082, 6.884, 14.0], [0.772, 3.108, 13.948], [4.933, 4.973, 13.986], [4.938, 1.211, 14.069], [2.416, 7.595, 14.925], [2.42, 3.804, 14.843], [1.564, 5.684, 14.911], [3.289, 1.907, 14.963], [0.792, 0.838, 15.841], [4.036, 4.578, 15.706], [1.518, 3.276, 16.602], [3.342, 7.135, 16.66]]}}], "run_times": ["structure search with the learned potential PET-MAD (160 atoms): 1,887 s on 16 vCPUs (AMD EPYC).", "r²SCAN relaxation in our DFT code (160 atoms): 173 s on 16 vCPUs (Intel Xeon).", "r²SCAN single point in our DFT code (160 atoms): 952 s on 16 vCPUs (Intel Xeon)."]}